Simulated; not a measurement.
{"material": "rutile TiO₂ with 2 Al for Ti and 1 Mo for Ti in 8 formula units, in the lowest arrangement found, stress-free", "wanted": "its permittivity, soft modes and gap, as a capacitor's dielectric", "series": ["rutile TiO₂ with 2 Al for Ti in 8 formula units, made neutral, in the lowest arrangement found, stress-free: what makes it neutral changes", "rutile TiO₂ with n times 2 Al for Ti and 1 Mo for Ti, in the lowest arrangement found, stress-free: the share changes", "rutile TiO₂ with 2 M for Ti and 1 Mo for Ti in 8 formula units, in the lowest arrangement found, stress-free: M changes", "rutile TiO₂ with 2 Al for Ti and 1 M for Ti in 8 formula units, in the lowest arrangement found, stress-free: M changes"], "method": "Plane-wave PAW DFT in VASP 6.6.1 (a patched build, r10 and r13), at 0 K and without spin, in a neutral periodic cell, Ti₅Al₂MoO₁₆. It has a cutoff of 600 eV, mostly the GW potentials, a correction for Pulay stress, and 16 k-points, moved a quarter of a step off Γ. The learned potential PET-MAD relaxed all 12 distinct arrangements of the added and missing atoms. It then searched for distortions from 202 shaken starts, and PBEsol relaxed its lowest 6 minima and went on from the lowest. The arrangements had two searches, of which the second and longer favoured symmetric ones, and replaced the first only if PBEsol put it 3 meV per formula unit lower. As the cell repeats, its added Al and Mo atoms form an endless network of sites under 4.7 Å apart, with the arrangement that is lowest in r²SCAN+rVV10. As the cell repeats, its added Al and Mo atoms form endless rows of sites under 4.7 Å apart, with the arrangement that is lowest in PBEsol and the LDA. Each functional relaxed the atoms and the lattice itself, and went on downhill wherever a vibration at Γ was unstable, alone or with a strain, whose stiffness was taken from the learned potential. So only distortions with this cell's period were tried. PBEsol then relaxed the cell again from each minimum of a later search that had been lower, though by under 3 meV per formula unit. Its lowest may have another arrangement of the atoms, and the other functionals went on from that one. In r²SCAN+rVV10 the earlier arrangement stayed lower, and was kept. Since the functionals then had different forms of the rutile cell, r²SCAN+rVV10, PBEsol and the LDA each relaxed another functional's form too. That gave no minimum of this phase over 0.5 meV per formula unit below the one that each functional already had, which may be such a form itself. Force constants are by central differences: along all 69 directions in PBEsol, and along the soft and polar ones (7 in r²SCAN+rVV10 and 14 in the LDA) in the others, with PBEsol's between the rest. Optical permittivities and Born charges are by perturbation theory, which VASP doesn't have for meta-GGAs. So each permittivity that is labelled r²SCAN+rVV10 has that functional's structure and forces, but PBEsol's optical part and Born charges on that structure. For fields of 1 MV/cm, the atoms are relaxed at fixed strain under the field's forces on their zero-field Born charges, with the symmetry that the field leaves. Gaps are on a finer mesh through Γ. A hybrid's is for the r²SCAN+rVV10 structure, as PBEsol's gap there plus the hybrid's change from it on a coarse mesh. The dielectric-dependent hybrid is PBE0 with its share of exact exchange set to 1 over PBEsol's mean optical permittivity there.", "definitions": "Permittivities are relative and at fixed strain, for one domain with classical ions at 0 K, and have no part from moving walls, hopping defects or carriers. a, b and c are the conventional axes of the ideal rutile structure, as this cell deforms them. Where it shears them, values along a, b and c are along the three perpendicular directions that lie nearest to them. A mean is a third of the trace. A numerical range is for every force constant being 0.1 eV/Å² stiffer or softer, and a permittivity is given as over a value where a direction that carries a dipole is too flat to resolve. The permittivity between two fields is the change in electric displacement over the change in field, each applied to the relaxed cell. An axis's soft mode is the lowest transverse vibration that gives at least a tenth of the ions' permittivity along it, or else the one that gives most. Where several give about a tenth, a slight change in the forces can change which that is. A negative frequency is an imaginary one. A polar distortion is one that allows a polarisation which the ions on their ideal sites wouldn't, and may be only a dopant's off-centring. Shifts are from the nearest ideal sites, less the anions' mean shift. Their polarisation has no part from the electrons, and includes that of the atoms that move around a dopant or vacancy, which isn't ferroelectricity. Space groups hold within 0.012 Å, and coordinations are Hoppe's effective ones. A cell's framework is the bonds of the cations on Ti's sites, up to 1.3 times each one's mean length. The cell counts as its phase while it keeps most of the ideal framework's bonds, gains few others, and keeps roughly its shape, so it may be tilted, distorted, or rebuilt around a dopant.", "known_errors": ["Against measurements, where the first method is judged by marks that were set beforehand. In these checks alone, a cell with any polar distortion counts as having a 1/ε of 0, since none of the measured crystals is ferroelectric.", "1/ε of rutile, anatase, SnO₂ and GeO₂ at room temperature, in r²SCAN+rVV10, PBEsol and the LDA: 7 values are off by a mean 27%, 31% and 21%, or with signs −23%, −31% and −19% (mark 20%). That misses.", "1/ε of rutile, titanates and BaZrO₃ under 50 K, in r²SCAN+rVV10, PBEsol and the LDA: 6 values are off by a mean 32%, 49% and 31%, or with signs −27%, −49% and −2.7% (mark 20%). That misses.", "1/ε between undoped oxides or their axes, in r²SCAN+rVV10, PBEsol and the LDA: 20 changes are off by 23%, 24% and 26% of their mean size (mark 50%); the sign is right in 20, 20 and 20 of 20 (mark 80%). That passes. Scored again afterwards, with each polar cell's own permittivity: 20 changes are off by 24%, 26% and 26% of their mean size; the sign is right in 20, 19 and 20 of 20.", "1/ε with doping or alloying, in rutile, perovskites and MgO, where Al in rutile has only a sign, in r²SCAN+rVV10, PBEsol and the LDA: 7 changes are off by 132%, 122% and 136% of their mean size (mark 50%); the sign is right in 8, 5 and 7 of 10 (mark 80%). That misses. Scored again afterwards, with each polar cell's own permittivity: 7 changes are off by 62%, 72% and 63% of their mean size; the sign is right in 8, 6 and 7 of 10.", "SrTiO₃'s permittivity between ±1 MV/cm at room temperature, from a fit that is probably extrapolated, and which of two directions in rutile a field lowers more, in r²SCAN+rVV10, PBEsol and the LDA: 1 value is off by 39%, 54% and 17%, or with signs 39%, 54% and 17% (mark 30%); the sign is right in 1, 1 and 1 of 1 (mark 100%). That misses.", "Undoped oxides' soft modes at room temperature, in r²SCAN+rVV10, PBEsol and the LDA: 11 values are off by a mean 17%, 27% and 15%, or with signs −14%, −27% and −9% (mark 15%). That misses.", "Undoped oxides' lattice constants at room temperature, in r²SCAN+rVV10, PBEsol and the LDA: 12 values are off by a mean 0.2%, 0.3% and 1.2%, or with signs −0.2%, −0.3% and −1.2% (mark 0.5%). That passes.", "Undoped oxides' optical permittivity, which for the first method is PBEsol's on its structure, in r²SCAN+rVV10, PBEsol and the LDA: 7 values are off by a mean 15%, 16% and 15%, or with signs 15%, 16% and 15% (mark 10%). That misses.", "Undoped oxides' gaps, mostly optical ones, in HSE06, the dielectric-dependent hybrid, r²SCAN+rVV10, PBEsol and the LDA: 18 values are off by a mean 8%, 6%, 29%, 42% and 40%, or with signs −2.6%, 3.0%, −29%, −42% and −40% (mark 10%); 11 changes are off by 38%, 20%, 38%, 48% and 43% of their mean size (mark 50%); the sign is right in 10, 11, 10, 9 and 10 of 11 (mark 80%). That passes.", "Undoped rutile TiO₂ is much too soft here. Its permittivity in r²SCAN+rVV10 is about 270 along a and 440 along c, against a measured 90 and 167 at room temperature, and 115 and 251 at 4 K (Samara and Peercy). So it probably turns polar too readily with strain or dopants. In PBEsol even the stress-free crystal distorts, by its vibration at (½, ½, ¼), which the real one doesn't.", "A ferroelectric cell's permittivity is that of one frozen domain. So a dopant or strain that makes it more polar can lower it here, and yet raise it at room temperature, by bringing the Curie point nearer. No such permittivity has a check against measurements.", "A finer k-mesh moved a soft mode's force constant by up to 0.1 eV/Å² in rutile, anatase and SrTiO₃, which is about 3% of a permittivity of 100, and 30% of one of 1,000. Equivalent axes can differ by as much. Four cases were repeated whole on finer meshes, which moved their gaps by under 1%.", "In the first 63 repeats in Quantum ESPRESSO, with other potentials, PBEsol's 1/ε differed by a median 3%. Soft crystals differed more: KTaO₃'s permittivity was about 330 here and 2,500 there, and BaO's 109 and 75.", "A doped cell is one arrangement, and not an average over them. So the arrangement, and the cell's shape, can decide the sign of a change, and of a trend with the share.", "The learned potential slightly favours polar forms. Of the first 135 cells that were searched again from another seed, two ended lower, by 1 and 4 meV per formula unit. "], "doubts": ["Some of these results are doubtful; see the notes after them."], "static_permittivity_along_a_b_c": {"r²SCAN+rVV10": [32.6, 32.6, 45.0], "PBEsol": [125, 125, 68.4], "LDA": [115, 115, 64.1]}, "mean_static_permittivity": {"r²SCAN+rVV10": 36.8, "PBEsol": 106, "LDA": 98.1}, "principal_static_permittivities": {"r²SCAN+rVV10": [25.1, 40.2, 45.0], "PBEsol": [33.1, 67.4, 217], "LDA": [48.0, 64.1, 182]}, "optical_permittivity_along_a_b_c": {"PBEsol on the r²SCAN+rVV10 structure": [6.04, 6.04, 6.88], "PBEsol": [6.27, 6.27, 7.12], "LDA": [6.44, 6.44, 7.31]}, "along each form's most polarisable axis (c in r²SCAN+rVV10; b in PBEsol and the LDA, by PBEsol's values)": {"static_permittivity's_numerical_range": {"r²SCAN+rVV10": [44.4, 45.6], "PBEsol": [113, 140], "LDA": [107, 125]}, "permittivity_between_fields_of_±1_MV_per_cm": {"r²SCAN+rVV10": 44.9, "PBEsol": 106, "LDA": 102}, "polarisation_gained_in_each_field_uC_per_cm2": {"r²SCAN+rVV10": [3.89, 3.89], "PBEsol": [9.12, 9.45], "LDA": [8.18, 9.68]}, "energy_stored_in_each_field_J_per_cm3": {"r²SCAN+rVV10": [1.93, 1.93], "PBEsol": [3.84, 4.14], "LDA": [3.72, 4.75]}}, "soft_mode_along_a_b_c_per_cm": {"r²SCAN+rVV10": [91, 91, 214], "PBEsol": [69, 69, 130], "LDA": [76, 76, 137]}, "its_share_of_the_ions'_permittivity": {"r²SCAN+rVV10": [0.13, 0.13, 0.21], "PBEsol": [0.7, 0.7, 0.35], "LDA": [0.61, 0.61, 0.13]}, "the_cell's_lowest_and_highest_optical_vibration_per_cm": {"PBEsol": [34, 852]}, "gap_eV": {"r²SCAN+rVV10": 1.95, "PBEsol": 1.52, "LDA": 1.42, "HSE06": 2.94, "dielectric-dependent hybrid": 2.95}, "dielectric-dependent_hybrid's_share_of_exact_exchange": 0.158, "space_group": {"r²SCAN+rVV10": "Imm2, with a polar distortion", "PBEsol": "C2, with a polar distortion", "LDA": "Imm2, with a polar distortion"}, "a_b_c_A": {"r²SCAN+rVV10": [4.56, 4.56, 2.935], "PBEsol": [4.559, 4.559, 2.927], "LDA": [4.518, 4.518, 2.904]}, "angles_deg": {"r²SCAN+rVV10": [90.0, 90.0, 88.5], "PBEsol": [90.0, 90.0, 88.5], "LDA": [90.0, 90.0, 88.8]}, "volume_per_formula_unit_A3": {"r²SCAN+rVV10": 30.49, "PBEsol": 30.41, "LDA": 29.63}, "mean_polar_shift_of_Ti_along_a_b_c_A": {"r²SCAN+rVV10": [-0.014, -0.014, 0.0], "PBEsol": [0.026, 0.026, 0.0], "LDA": [0.018, 0.018, 0.0]}, "polarisation_of_the_ions'_shifts_by_formal_charges_uC_per_cm2": {"r²SCAN+rVV10": 6.4, "PBEsol": 10.2, "LDA": 7.7}, "saddles_that_it_left": {"PBEsol": ["Imm2, with a vibration of 21i per cm, for a gain of 0.01 meV per formula unit"]}, "what_explains_them_in_r²SCAN+rVV10": {"by_element": {"Ti": {"mean_bond_A": 1.926, "shortest_bond_A": 1.819, "coordination": 5.3, "largest_shift_A": 0.25, "mean_PBEsol_born_charge_along_a_b_c_e": [5.23, 5.23, 6.57]}, "Al": {"mean_bond_A": 1.907, "shortest_bond_A": 1.863, "coordination": 5.9, "largest_shift_A": 0.1, "mean_PBEsol_born_charge_along_a_b_c_e": [3.43, 3.43, 4.04]}, "Mo": {"mean_bond_A": 1.873, "shortest_bond_A": 1.784, "coordination": 5.1, "largest_shift_A": 0.28, "mean_PBEsol_born_charge_along_a_b_c_e": [7.27, 7.27, 6.38]}, "O": {"largest_shift_A": 0.08, "mean_PBEsol_born_charge_along_a_b_c_e": [-2.52, -2.52, -2.96]}}, "framework's_bonds": {"ideal": 48, "lost": 0, "new": 0}, "valence_edge": {"over_the_mean_potential_at_the_oxygen_cores_eV": 122.9, "elements'_shares": {"O": 0.98}}, "conduction_edge": {"over_the_mean_potential_at_the_oxygen_cores_eV": 124.85, "elements'_shares": {"Mo": 0.59, "O": 0.23, "Ti": 0.17}}}, "changes": {"from": "rutile TiO₂, stress-free", "1000 over the mean static permittivity": {"r²SCAN+rVV10": 24.1, "PBEsol": 7.3, "LDA": 6.1, "methods_agree_on_the_sign": "yes"}, "the permittivity between fields of ±1 MV/cm along the most polarisable axis": {"r²SCAN+rVV10": -259.1, "PBEsol": -309.0, "LDA": -170.0, "methods_agree_on_the_sign": "yes"}, "the gap, in eV": {"r²SCAN+rVV10": -0.26, "PBEsol": -0.35, "LDA": -0.42, "HSE06": -0.46, "dielectric-dependent hybrid": -0.05, "methods_agree_on_the_sign": "yes"}}, "r²SCAN+rVV10_structure": {"cell_A": [[4.62, 4.62, 0.0], [4.498, -4.498, 0.0], [-4.559, -0.061, -5.869]], "fractional_positions": {"Ti": "0.3407 0.8750 0.7500; 0.2870 0.2496 0.4992; 0.9802 0.0090 0.0181; 0.7122 0.7410 0.4819; 0.5378 0.5004 0.0008", "Al": "0.1236 0.6324 0.2648; 0.6088 0.1176 0.2352", "Mo": "0.9176 0.3750 0.7500", "O": "0.3773 0.1817 0.7500; 0.3773 0.5683 0.7500; 0.0481 0.7495 0.4990; 0.4386 0.7472 0.4945; 0.1254 0.3269 0.2535; 0.1254 0.9266 0.2535; 0.1941 0.5023 0.0046; 0.8738 0.0788 0.7500; 0.8738 0.6712 0.7500; 0.5637 0.2480 0.4960; 0.9395 0.2477 0.4954; 0.6219 0.4231 0.2465; 0.2991 0.0005 0.0010; 0.6941 0.0028 0.0055; 0.6219 0.8234 0.2465; 0.8177 0.5020 0.0040"}}, "notes_on_the_results": {"doubts": ["The rutile cell ends in another form in r²SCAN+rVV10 than in PBEsol and the LDA, so their values are for different structures, in which some distances differ by about 1.7 Å or more, even at one volume.", "The functionals differ more than twofold on the static permittivity along each form's most polarisable axis (c in r²SCAN+rVV10; b in PBEsol and the LDA, by PBEsol's values).", "The functionals end in different space groups, which adds to their differences.", "In r²SCAN+rVV10, PBEsol and the LDA the cell is polar, so its permittivity may be a frozen ferroelectric's, and far from that at room temperature."]}, "run_times": ["a search with the learned potential PET-MAD, 3 runs (24 atoms): 74 to 155 s each on 16 vCPUs (AMD EPYC, Intel Xeon).", "a search with the learned potential PET-MAD, 3 runs (24 atoms): 161 to 200 s each on 32 vCPUs (AMD EPYC).", "PBEsol relaxation in VASP, 17 runs (24 atoms): 56 to 485 s each on 16 vCPUs (AMD EPYC, Intel Xeon).", "PBEsol forces on displaced atoms in VASP, 18 runs (24 atoms): 579 to 1,175 s each on 16 vCPUs (AMD EPYC, Intel Xeon).", "r²SCAN+rVV10 relaxation in VASP, 5 runs (24 atoms): 389 to 1,255 s each on 16 vCPUs (AMD EPYC, Intel Xeon).", "PBEsol permittivity and Born charges by perturbation theory in VASP, 4 runs (24 atoms): 550 to 876 s each on 16 vCPUs (AMD EPYC).", "r²SCAN+rVV10 forces on displaced atoms in VASP, 11 runs (24 atoms): 398 to 1,324 s each on 16 vCPUs (AMD EPYC, Intel Xeon).", "LDA relaxation in VASP, 5 runs (24 atoms): 108 to 465 s each on 16 vCPUs (AMD EPYC, Intel Xeon).", "LDA forces on displaced atoms in VASP, 6 runs (24 atoms): 110 to 934 s each on 16 vCPUs (AMD EPYC).", "r²SCAN+rVV10 relaxation under constant forces in VASP (24 atoms): 1,012 s on 16 vCPUs (AMD EPYC).", "PBEsol relaxation under constant forces in VASP, 3 runs (24 atoms): 185 to 471 s each on 16 vCPUs (AMD EPYC, Intel Xeon).", "LDA permittivity and Born charges by perturbation theory in VASP, 2 runs (24 atoms): 786 to 792 s each on 16 vCPUs (AMD EPYC, Intel Xeon).", "LDA relaxation under constant forces in VASP, 3 runs (24 atoms): 238 to 408 s each on 16 vCPUs (AMD EPYC).", "r²SCAN+rVV10 levels on a fine mesh in VASP (24 atoms): 419 s on 16 vCPUs (AMD EPYC).", "PBEsol levels on a fine mesh in VASP, 5 runs (24 atoms): 230 to 295 s each on 16 vCPUs (AMD EPYC, Intel Xeon).", "LDA levels on a fine mesh in VASP (24 atoms): 228 s on 16 vCPUs (AMD EPYC).", "HSE06 single point in VASP, 4 runs (24 atoms): 537 to 698 s each on 32 vCPUs (AMD EPYC).", "dielectric-dependent hybrid single point in VASP (24 atoms): 483 s on 32 vCPUs (AMD EPYC)."]}